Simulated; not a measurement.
{"formula": "K2InCl5·H2O", "space_group": "Pnma", "property": "orbital make-up of the electronic states", "method": {"name": "r²SCAN, with Löwdin's projections of the states", "program": "our DFT code", "known_error": "In our tests on 61 crystals, our DFT code and VASP agreed within 0.05 eV on a centre and 1 point on a share nine times in ten, but another choice of orbitals often changes a share by 10 to 60% of itself, and typically moves a centre by 0.1 eV, or by 0.3 for an early metal's d and 0.7 for a metal's p."}, "notes": ["Our DFT code projects the states on free atoms' orbitals, made orthogonal by Löwdin's method, and our own script averages over energy, so counts and shares are approximate.", "A shell's centre is the mean energy of the middle 80% of its filled states, over all its element's atoms, and its marks are the means around their 10% and 90% points. Its count includes its share of the bonds, so a formally empty shell has one too.", "What a shell has below the lowest energy that is counted, as in the 2s bands of N, O and F, is left out, so its count can be short.", "Energies are from the valence-band top, and states are counted down to −12 eV, or −17 for K 3p and In 5s. A shell may have gaps between its marks, so its centre is a mean and needn't be a level. Weight in a distant band can pull a mark far out, and the centre too.", "The shares of the highest filled and the lowest empty state are means over any states that are degenerate with them. Those within 0.3 eV can differ, since a flatter band nearby can outweigh that state.", "The rest of the states lies in shells that aren't named, such as most elements' outer s, or in no orbital, as between the atoms. Most metals' empty p shells aren't projected on, so their neighbours' counts and shares take in part of that weight.", "These states are calculated without spin–orbit coupling, which would split In 5p.", "The remaining notes are on the crystal's structure and ground state.", "The gap in r²SCAN is typically 20 to 30% too narrow, by our tests."], "structure": {"cell": {"a": 14.017, "b": 9.55, "c": 7.54}, "sites": [["K", "8d", 0.1522, 0.002, 0.1205], ["In", "4c", 0.3906, 0.25, 0.1911], ["O", "4c", 0.0223, 0.25, 0.4655], ["H", "8d", 0.0424, 0.1677, 0.5333], ["Cl", "4c", 0.2439, 0.25, 0.3782], ["Cl", "4c", 0.2935, 0.25, 0.9108], ["Cl", "4c", 0.4939, 0.25, 0.4662], ["Cl", "8d", 0.1033, 0.4876, 0.6945]], "relaxed_in": "r²SCAN", "starting_structure": "a measured one from the Crystallography Open Database"}, "values": {"filled_shells": {"K 3p": {"electrons_per_atom": 6.0, "centre_eV": -11.35, "lower_mark_eV": -11.4, "upper_mark_eV": -11.3}, "In 5s": {"electrons_per_atom": 0.8, "centre_eV": -5.82, "lower_mark_eV": -13.7, "upper_mark_eV": -3.3}, "In 5p": {"electrons_per_atom": 0.8, "centre_eV": -2.36, "lower_mark_eV": -4.3, "upper_mark_eV": -1.3}, "O 2p": {"electrons_per_atom": 4.9, "centre_eV": -4.37, "lower_mark_eV": -7.6, "upper_mark_eV": -1.2}, "H 1s": {"electrons_per_atom": 0.4, "centre_eV": -7.06, "lower_mark_eV": -7.6, "upper_mark_eV": -3.5}, "Cl 3p": {"electrons_per_atom": 5.6, "centre_eV": -0.94, "lower_mark_eV": -2.4, "upper_mark_eV": -0.3}}, "shares_within_0.3_eV_of_the_valence_band_top_percent": {"Cl 3p": 97, "O 2p": 1, "the rest": 1}, "shares_within_0.3_eV_of_the_conduction_band_bottom_percent": {"In 5s": 44, "Cl 3p": 25, "H 1s": 4, "O 2p": 1, "the rest": 25}, "shares_of_the_highest_filled_state_percent": {"Cl 3p": 100}, "shares_of_the_lowest_empty_state_percent": {"In 5s": 43, "Cl 3p": 23, "H 1s": 4, "O 2p": 1, "the rest": 29}}, "ground_state": {"method": "r²SCAN", "program": "our DFT code", "energy_above_hull_meV_per_atom": 0, "magnetic_order": "none"}, "notes_on_the_results": {"notes": ["The highest energy at which K 3p holds most of the states is −11.24 eV, and the next band begins 3.65 eV above that."]}, "run_times": {"this_property": ["Our DFT code, r²SCAN single point with density of states (44 atoms, 36 k-points, 192-point k-mesh for the density of states): 1.8 min on 16 vCPUs (AMD EPYC)."]}}